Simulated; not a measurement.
{"formula": "NiO2", "space_group": "R-3m", "property": "Seebeck coefficient against doping and temperature", "of": {"carriers": "holes"}, "method": {"name": "Boltzmann equation at a constant relaxation time, on r²SCAN+U's bands with spin–orbit coupling and without rVV10", "program": "The DFT code and BoltzTraP2 26.3.1", "known_error": "In our only tests with gaps over 1 eV in r²SCAN, on three oxides and TiCoSb, whose gaps reach 2.2 eV, it fell short of all 14 measured coefficients, typically by a third."}, "notes": ["BoltzTraP2 interpolated the bands from 398 k-points that symmetry leaves distinct, and misses further points near the edges by about 1 meV.", "Each mass is that of one parabolic band with as many holes and the same conductivity or Seebeck coefficient.", "The values without an axis are for grains of all orientations side by side.", "While one sign of carrier conducts, the coefficient depends on how the relaxation time changes with energy, and not on its length. The second set of values has scattering in proportion to the density of states, which in doped crystals missed measurements by more, nearly always falling short, and sometimes had the wrong sign.", "Doping only moves the Fermi level in the static crystal's bands, which is crude at 10²¹ per cm³. Phonon drag and polarons are left out, and whether the crystal can be so doped or so heated isn't calculated.", "The remaining notes are on the crystal's structure and ground state.", "In a compound of low-spin Fe, Co or Ni without moments, the gap in r²SCAN+U+rVV10 can be too wide as well as too narrow."], "caution": "Some of these results are doubtful; see the notes after them.", "structure": {"cell": {"a": 2.769, "c": 13.164}, "sites": [["Ni", "3a", 0, 0, 0], ["O", "6c", 0, 0, 0.2616]], "relaxed_in": "r²SCAN+U+rVV10 (U = 2.4 eV on Ni)", "starting_structure": "a calculated one from the Alexandria database"}, "values": {"net_doping_per_cm3": [1e+18, 1e+19, 1e+20, 1e+21], "seebeck_coefficient_microvolt_per_K": {"300 K": [785, 586, 388, 192], "600 K": [850, 652, 454, 256], "900 K": [850, 686, 488, 290]}, "seebeck_coefficient_with_scattering_by_density_of_states_microvolt_per_K": {"300 K": [770, 571, 373, 178], "600 K": [845, 646, 448, 253], "900 K": [785, 690, 492, 296]}, "seebeck_coefficient_by_axis_microvolt_per_K": {"a": {"300 K": [786, 588, 389, 194], "600 K": [854, 656, 458, 261], "900 K": [858, 691, 493, 295]}, "c": {"300 K": [780, 582, 383, 185], "600 K": [831, 633, 434, 235], "900 K": [810, 661, 463, 264]}}, "conductivity_over_relaxation_time_1e18_per_ohm_m_s": {"300 K": [0.0085, 0.085, 0.85, 8.3], "600 K": [0.0079, 0.079, 0.79, 7.8], "900 K": [0.0077, 0.075, 0.75, 7.5]}, "conductivity_over_relaxation_time_by_axis_1e18_per_ohm_m_s": {"a": {"300 K": [0.01, 0.1, 1.0, 10], "600 K": [0.0097, 0.097, 0.96, 9.6], "900 K": [0.0096, 0.094, 0.94, 9.4]}, "c": {"300 K": [0.0051, 0.051, 0.51, 5.0], "600 K": [0.0044, 0.044, 0.43, 4.2], "900 K": [0.0039, 0.037, 0.37, 3.6]}}, "undoped_seebeck_coefficient_microvolt_per_K": {"900 K": -477}, "undoped_seebeck_coefficient_with_scattering_by_density_of_states_microvolt_per_K": {"900 K": -744}, "undoped_seebeck_coefficient_by_axis_microvolt_per_K": {"a": {"900 K": -437}, "c": {"900 K": -618}}, "undoped_conductivity_over_relaxation_time_1e18_per_ohm_m_s": {"900 K": 0.0023}, "undoped_conductivity_over_relaxation_time_by_axis_1e18_per_ohm_m_s": {"a": {"900 K": 0.0026}, "c": {"900 K": 0.0015}}, "undoped_carriers_of_each_sign_per_cm3": {"900 K": 7.6e+16}, "fermi_level_below_the_valence_band_top_eV": {"300 K": [-0.18, -0.12, -0.06, 0.01], "600 K": [-0.4, -0.29, -0.17, -0.04], "900 K": [-0.64, -0.46, -0.28, -0.1]}, "conductivity_mass_in_electron_masses": {"300 K": [3.3, 3.3, 3.3, 3.4], "600 K": [3.6, 3.6, 3.6, 3.6], "900 K": [3.7, 3.7, 3.7, 3.8]}, "seebeck_mass_in_electron_masses": {"300 K": [9.5, 9.5, 9.5, 8.9], "600 K": [7.9, 7.9, 7.9, 7.7], "900 K": [6.9, 6.9, 6.9, 6.8]}, "highest_power_factor_over_relaxation_time_1e10_W_per_m_K2_s": {"300 K": 31, "600 K": 51, "900 K": 63}, "doping_at_that_power_factor_per_cm3": {"300 K": 1e+21, "600 K": 1e+21, "900 K": 1e+21}, "seebeck_coefficient_at_that_power_factor_microvolt_per_K": {"300 K": 192, "600 K": 256, "900 K": 290}, "gap_of_these_bands_eV": 1.57}, "ground_state": {"method": "r²SCAN+U+rVV10", "program": "dft", "energy_above_hull_meV_per_atom": 156, "magnetic_order": "none"}, "notes_on_the_results": {"notes": ["The undoped crystal's own electrons and holes change the coefficient by 10 μV/K or more up to 10¹⁸ per cm³ at 900 K, and the second set's often at heavier doping and lower temperature too. Those values hang on the gap, and on giving electrons and holes the same relaxation time. HSE06 gives these bands a gap of 2.56 eV.", "The bands have a gap of 1.57 eV, against a gap of 1.57 eV without spin–orbit coupling.", "Within 0.3 eV of their top, the valence bands have maxima at a point near k = (0.1, 0.09, 0.01) (one valley). Here k is in the reciprocal axes of the conventional cell. Valleys with a barrier of under 15 meV between them count as one.", "The undoped values hang on the gap, and the coefficient above all on the assumption that electrons and holes have the same relaxation time. At 900 K they hold only for a perfect crystal, since a real one's defects can outnumber so few carriers. At 900 K the coefficient can be tens of μV/K off, since the sums count no state over 18 kT from the Fermi level. At 300 and 600 K the gap is too wide for the sums to give them.", "The highest power factor is sought among the dopings of 10¹⁷ to 10²¹ per cm³ that give the coefficient the carriers' own sign, and leave the Fermi level within 0.5 eV of the gap. At 300, 600 and 900 K it is still rising at one of those limits."]}, "run_times": {"this_property": ["r²SCAN+U single point, 2 runs (3 atoms): 4 s (320 k-points) and 5 s (1,323 k-points) on 4 vCPUs (AMD EPYC).", "r²SCAN+U single point with band energies, 3 runs (3 atoms, 1,323 k-points): from 5 s (bands at 37 k-points) to 8 s (bands at 215 k-points) on 4 vCPUs (AMD EPYC), summing to 20 s.", "r²SCAN+U+SOC single point with band energies, 3 runs (3 atoms, 320 k-points): from 6 s (bands at 20 k-points) to 12 s (bands at 286 k-points) on 4 vCPUs (AMD EPYC), summing to 27 s.", "BoltzTraP2, band interpolation and Boltzmann transport (3 atoms, 6 bands, 398 irreducible k-points): 13 s on 4 vCPUs (AMD EPYC).", "BoltzTraP2, band interpolation and search for valleys (3 atoms, 6 bands, 398 irreducible k-points): 7 s on 4 vCPUs (AMD EPYC).", "Together these used 5.1 vCPU-minutes."]}}